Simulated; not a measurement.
{"formula": "Zr2PdC", "space_group": "Cmcm", "property": "orbital make-up of the electronic states", "method": {"name": "r²SCAN, with Löwdin's projections of the states", "program": "our DFT code", "known_error": "In our tests on 61 crystals, our DFT code and VASP agreed within 0.05 eV on a centre and 1 point on a share nine times in ten, but another choice of orbitals often changes a share by 10 to 60% of itself, and typically moves a centre by 0.1 eV, or by 0.3 for an early metal's d and 0.7 for a metal's p."}, "notes": ["Our DFT code projects the states on free atoms' orbitals, made orthogonal by Löwdin's method, and our own script averages over energy, so counts and shares are approximate.", "A shell's centre is the mean energy of the middle 80% of its filled states, over all its element's atoms, and its marks are the means around their 10% and 90% points. Its count includes its share of the bonds, so a formally empty shell has one too.", "Energies are from the Fermi level, and states are counted down to −12 eV, or −17 for Zr 4d and C 2p. A shell may have gaps between its marks, so its centre is a mean and needn't be a level. Weight in a distant band can pull a mark far out, and the centre too.", "Densities of states are of both spins, and are converged to about 5%, except beside narrow peaks and in dips. Those at the Fermi level are averaged over about 0.1 eV, so beside a steep edge they take in its tail.", "The rest of the states lies in shells that aren't named, such as most elements' outer s, or in no orbital, as between the atoms. Most metals' empty p shells aren't projected on, so their neighbours' counts and shares take in part of that weight."], "values": {"filled_shells": {"Zr 4d": {"electrons_per_atom": 2.8, "centre_eV": -2.56, "lower_mark_eV": null, "upper_mark_eV": -0.3}, "Pd 4d": {"electrons_per_atom": 9.3, "centre_eV": -3.28, "lower_mark_eV": -4.5, "upper_mark_eV": -1.8}, "C 2p": {"electrons_per_atom": 3.3, "centre_eV": -3.04, "lower_mark_eV": -4.6, "upper_mark_eV": -1.8}}, "states_at_the_fermi_level_per_eV_per_atom": 0.55, "mean_states_per_eV_per_atom_in_ranges_from_the_fermi_level": {"−1.5 to 0 eV": 0.5, "−0.3 to 0 eV": 0.75, "0 to 0.3 eV": 0.45, "0 to 1.5 eV": 0.48}, "shares_at_the_fermi_level_percent": {"Zr 4d": 68, "Pd 4d": 10, "C 2p": 4, "the rest": 18}, "states_at_the_fermi_level_per_eV_per_atom_of_its_element": {"Zr 4d": 0.75, "Pd 4d": 0.23, "C 2p": 0.089}}, "structure": {"cell": {"a": 3.271, "b": 16.613, "c": 4.725}, "sites": [["Zr", "4c", 0, 0.0971, 0.25], ["Zr", "4c", 0, 0.2914, 0.25], ["Pd", "4c", 0, 0.4572, 0.25], ["C", "4c", 0, 0.695, 0.25]], "relaxed_in": "r²SCAN", "starting_structure": "a calculated one from the Alexandria database"}, "ground_state": {"method": "r²SCAN", "program": "our DFT code", "energy_above_hull_meV_per_atom": 54, "magnetic_order": "none"}, "notes_on_the_results": {"notes": ["Part of Zr 4d lies far down, among the s bands, which pull its lower mark down to −6.6 eV, so that isn't given as a value.", "Within 1.5 eV of the Fermi level the density of states, per eV and atom and averaged over about 0.1 eV, is highest (0.77) at −0.20 eV. It stays above half of that from −0.72 to +0.88 eV. Within 1.5 eV of the Fermi level it is lowest (0.25) at −0.95 eV."]}, "run_times": {"this_property": ["Our DFT code, r²SCAN single point with density of states (8 atoms, 968 k-points, 5,600-point k-mesh for the density of states): 38 s on 16 vCPUs (AMD EPYC)."]}}